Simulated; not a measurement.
{"formula": "KMg(NH)(NH2)", "space_group": "Pnma", "property": "electric field gradients and quadrupole couplings", "method": {"name": "r²SCAN", "program": "dft", "known_error": "In our tests on 74 crystals, 83 quadrupole couplings of various elements lay typically 10% from the measured ones, and within 25% four times in five, though small ones can be far off."}, "notes": ["The gradients are for atoms at rest. Vzz is the tensor's principal value of largest size. A coupling is the size of eQVzz/h, for the isotope's tabulated quadrupole moment Q (Stone, IAEA, INDC(NDS)-0833, 2021). A site's number counts its element's sites in the structure's order.", "Our tests had no ²H, and no ¹⁴N in a molecule. Where water or a CH₃, NH₃ or NH₄ group turns, a measured coupling is an average, and can be far smaller.", "The remaining notes are on the crystal's structure and ground state.", "The gap in r²SCAN is typically 20 to 30% too narrow, by our tests."], "caution": "Some of these results are doubtful; see the notes after them.", "values": {"sites": {"K": {"Vzz_1e21_V_per_m2": -2.06, "asymmetry": 0.84, "isotope": "39K", "quadrupole_coupling_size_MHz": 3.01, "highest_NQR_line_MHz": 1.67}, "Mg": {"Vzz_1e21_V_per_m2": 1.27, "asymmetry": 0.46, "isotope": "25Mg", "quadrupole_coupling_size_MHz": 6.12, "highest_NQR_line_MHz": 1.77}, "N1": {"Vzz_1e21_V_per_m2": -7.35, "asymmetry": 0.79, "Vzz_axis": "at 89° to the line to its nearest atom, an H", "isotope": "14N", "quadrupole_coupling_size_MHz": 3.63, "highest_NQR_line_MHz": 3.44}, "N2": {"Vzz_1e21_V_per_m2": 6.07, "asymmetry": 0.0, "Vzz_axis": "along a (towards a neighbouring H)", "isotope": "14N", "quadrupole_coupling_size_MHz": 3.0, "highest_NQR_line_MHz": 2.25}, "H1": {"Vzz_1e21_V_per_m2": 3.97, "asymmetry": 0.01, "isotope": "2H", "quadrupole_coupling_size_MHz": 0.274, "highest_NQR_line_MHz": 0.206}, "H2": {"Vzz_1e21_V_per_m2": 3.91, "asymmetry": 0.12, "isotope": "2H", "quadrupole_coupling_size_MHz": 0.27, "highest_NQR_line_MHz": 0.211}}}, "structure": {"cell": {"a": 9.433, "b": 3.649, "c": 9.788}, "sites": [["K", "4c", 0.2372, 0.25, 0.1713], ["Mg", "4c", 0.4617, 0.25, 0.896], ["N", "4c", 0.0068, 0.25, 0.8106], ["N", "4c", 0.1245, 0.25, 0.4586], ["H", "4c", 0.2328, 0.25, 0.4602], ["H", "8d", 0.0428, 0.0328, 0.8657]], "relaxed_in": "r²SCAN", "starting_structure": "a measured one, of the deuterated compound, from the Crystallography Open Database"}, "ground_state": {"method": "r²SCAN", "program": "dft", "energy_above_hull_meV_per_atom": 0, "magnetic_order": "none"}, "notes_on_the_results": {"notes": ["By Löwdin's projections, N1's p orbital along the axis of Vzz holds 1.86 electrons, and the two across it 1.40 each on average; N2's p orbital along the axis of Vzz holds 1.38 electrons, and the two across it 1.77 each on average. These counts move charge from anions to cations, so they compare only between sites with like neighbours, and to about 0.03 electron. In our tests such counts followed large changes of a gradient, but not always those of about 10%.", "Where the asymmetry is near 1, Vzz's sign and axis say little."]}, "run_times": {"this_property": ["r²SCAN single point with electric field gradients (28 atoms, 126 k-points): 6 s on 16 vCPUs (AMD EPYC).", "r²SCAN single point (28 atoms, 126 k-points): 9 s on 16 vCPUs (AMD EPYC).", "Together these used 4.0 vCPU-minutes."]}}